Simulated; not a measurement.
{"formula": "BaSn2As2", "space_group": "R-3m", "property": "orbital make-up of the electronic states", "method": {"name": "r²SCAN+rVV10, with Löwdin's projections of the states", "program": "our DFT code", "known_error": "In our tests on 61 crystals, our DFT code and VASP agreed within 0.05 eV on a centre and 1 point on a share nine times in ten, but another choice of orbitals often changes a share by 10 to 60% of itself, and typically moves a centre by 0.1 eV, or by 0.3 for an early metal's d and 0.7 for a metal's p."}, "notes": ["Our DFT code projects the states on free atoms' orbitals, made orthogonal by Löwdin's method, and our own script averages over energy, so counts and shares are approximate.", "A shell's centre is the mean energy of the middle 80% of its filled states, over all its element's atoms, and its marks are the means around their 10% and 90% points. Its count includes its share of the bonds, so a formally empty shell has one too.", "Energies are from the Fermi level, and states are counted down to −17 eV. A shell may have gaps between its marks, so its centre is a mean and needn't be a level. Weight in a distant band can pull a mark far out, and the centre too.", "Densities of states are of both spins, and are converged to about 5%, except beside narrow peaks and in dips. Those at the Fermi level are averaged over about 0.1 eV, so beside a steep edge they take in its tail.", "The rest of the states lies in shells that aren't named, such as most elements' outer s, or in no orbital, as between the atoms. Most metals' empty p shells aren't projected on, so their neighbours' counts and shares take in part of that weight.", "The empty d shell of Ba is projected on for the shares, and not for the counts.", "The d shell of Ba is wide enough to take in part of the neighbours' states, so its weight at the Fermi level can be too high.", "These states are calculated without spin–orbit coupling, which would split Ba 5p and Sn 5p.", "The remaining notes are on the crystal's structure and ground state.", "The ground state's two gaps alone don't show whether spin–orbit coupling has inverted the bands."], "caution": "The crystal's structure or ground state is in some doubt; see the notes after the results.", "values": {"filled_shells": {"Ba 5p": {"electrons_per_atom": 6.0, "centre_eV": -14.26, "lower_mark_eV": -14.6, "upper_mark_eV": -13.2}, "Sn 5s": {"electrons_per_atom": 1.6, "centre_eV": -7.0, "lower_mark_eV": -10.7, "upper_mark_eV": -1.7}, "Sn 5p": {"electrons_per_atom": 2.2, "centre_eV": null, "lower_mark_eV": null, "upper_mark_eV": -1.8}, "As 4s": {"electrons_per_atom": 1.7, "centre_eV": -11.14, "lower_mark_eV": -12.7, "upper_mark_eV": -7.1}, "As 4p": {"electrons_per_atom": 4.1, "centre_eV": -3.1, "lower_mark_eV": -6.6, "upper_mark_eV": -1.5}}, "states_at_the_fermi_level_per_eV_per_atom": 0.009, "mean_states_per_eV_per_atom_in_ranges_from_the_fermi_level": {"−1.5 to 0 eV": 0.21, "−0.3 to 0 eV": 0.026, "0 to 0.3 eV": 0.023, "0 to 1.5 eV": 0.54}, "shares_at_the_fermi_level_percent": {"As 4p": 36, "Sn 5p": 25, "Sn 5s": 19, "As 4s": 10, "Ba 5d": 6, "the rest": 5}, "states_at_the_fermi_level_per_eV_per_atom_of_its_element": {"Ba 5d": 0.003, "Sn 5s": 0.004, "Sn 5p": 0.006, "As 4s": 0.002, "As 4p": 0.008}}, "structure": {"cell": {"a": 4.289, "c": 27.506}, "sites": [["Ba", "3a", 0, 0, 0], ["Sn", "6c", 0, 0, 0.2076], ["As", "6c", 0, 0, 0.4109]], "relaxed_in": "r²SCAN+rVV10", "starting_structure": "a calculated one from the Alexandria database"}, "ground_state": {"method": "r²SCAN+rVV10", "program": "our DFT code", "energy_above_hull_meV_per_atom": 0, "magnetic_order": "none"}, "notes_on_the_results": {"notes": ["Part of Sn 5p lies far down, among the s bands, which pull its lower mark down to −10.4 eV, and can pull its centre too, which comes out at −4.04 eV, so neither is given as a value.", "Within 1.5 eV of the Fermi level the density of states, per eV and atom and averaged over about 0.1 eV, is highest (1.44) at the upper end of that range. Within 1.5 eV of the Fermi level it is lowest (0.005) at +0.05 eV.", "The remaining notes are on the crystal's structure and ground state.", "Learned potentials relaxed some other structures of this formula and put them higher, and DFT didn't calculate them, so one may still be lower.", "The ground state's bands, in r²SCAN+rVV10, touch or overlap only slightly, and that functional can close a real gap."]}, "run_times": {"this_property": ["Our DFT code, r²SCAN+rVV10 single point with density of states, 2 runs (5 atoms, 10×10×10 k-mesh, 18×18×18 k-mesh for the density of states): 24 s each on 16 vCPUs (AMD EPYC).", "Of these, the runs added for the analysis of the shells (methods run: r²SCAN+rVV10) used 6.4 vCPU-minutes.", "Of these, the runs added for the analysis of the Fermi level (methods run: r²SCAN+rVV10) used 6.4 vCPU-minutes.", "A calculation may also rest on runs that weren't added for it."]}}